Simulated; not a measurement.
{"formula": "Cs3U3SnS8", "space_group": "R-3m", "property": "orbital make-up of the electronic states", "method": {"name": "r²SCAN+rVV10, with Löwdin's projections of the states", "program": "our DFT code", "known_error": "In our tests on 61 crystals, our DFT code and VASP agreed within 0.05 eV on a centre and 1 point on a share nine times in ten, but another choice of orbitals often changes a share by 10 to 60% of itself, and typically moves a centre by 0.1 eV, or by 0.3 for an early metal's d and 0.7 for a metal's p."}, "notes": ["Our DFT code projects the states on free atoms' orbitals, made orthogonal by Löwdin's method, and our own script averages over energy, so counts and shares are approximate.", "A shell's centre is the mean energy of the middle 80% of its filled states, over all its element's atoms, and its marks are the means around their 10% and 90% points. Its count includes its share of the bonds, so a formally empty shell has one too.", "In reality the 5f states of U are much changed by spin–orbit coupling and by correlation, which are left out, so their figures are only a rough guide.", "Densities of states are of both spins, and are converged to about 5%, except beside narrow peaks and in dips. Those at the Fermi level are averaged over about 0.1 eV, so beside a steep edge they take in its tail.", "The empty d shell of Cs isn't projected on, though those of Ca, Sr and Ba are. So the other atoms' figures take in part of that weight, and can read up to about a fifth higher than they would beside one of those three.", "The rest of the states lies in shells that aren't named, such as most elements' outer s, or in no orbital, as between the atoms. Most metals' empty p shells aren't projected on, so their neighbours' counts and shares take in part of that weight.", "The d shell of U is wide enough to take in part of the neighbours' states, so its weight in the filled states and at the Fermi level can be too high.", "These states are calculated without spin–orbit coupling, which would split Cs 5p and Sn 5p.", "The remaining notes are on the crystal's structure and ground state.", "A partly filled 5f shell has several states in r²SCAN, and a calculation can end in one that is up to 0.1 eV per atom above the lowest, with another gap and another ranking of the magnetic orders.", "The ground state's moments on uranium are the spins alone, without the orbital moments that spin–orbit coupling brings. The real moments on uranium, and their order, may be quite different, or they may vanish.", "r²SCAN puts the filled 5f levels of uranium too high and the empty ones too low, which can close a gap, and then makes its magnetic order unreliable.", "r²SCAN+rVV10 can give a metal moments that are too large, or that the real one lacks, and can choose the wrong order."], "caution": "The crystal's structure or ground state is in some doubt; see the notes after the results.", "values": {"filled_shells": {"Cs 5p": {"electrons_per_atom": 6.0, "centre_eV": -9.77, "lower_mark_eV": -10.2, "upper_mark_eV": -9.5}, "U 6d": {"electrons_per_atom": 2.2, "centre_eV": null, "lower_mark_eV": null, "upper_mark_eV": -2.2}, "U 5f": {"electrons_per_atom": 2.9, "centre_eV": -0.94, "lower_mark_eV": -3.0, "upper_mark_eV": -0.3}, "Sn 5s": {"electrons_per_atom": 1.9, "centre_eV": -5.47, "lower_mark_eV": -8.9, "upper_mark_eV": -0.9}, "Sn 5p": {"electrons_per_atom": 1.6, "centre_eV": null, "lower_mark_eV": null, "upper_mark_eV": -3.0}, "S 3p": {"electrons_per_atom": 4.6, "centre_eV": -3.36, "lower_mark_eV": -4.6, "upper_mark_eV": -2.4}}, "states_at_the_fermi_level_per_eV_per_atom": 0.27, "mean_states_per_eV_per_atom_in_ranges_from_the_fermi_level": {"−1.5 to 0 eV": 0.39, "−0.3 to 0 eV": 0.27, "0 to 0.3 eV": 0.23, "0 to 1.5 eV": 0.64}, "shares_at_the_fermi_level_percent": {"U 5f": 75, "U 6d": 12, "S 3p": 9, "the rest": 4}, "states_at_the_fermi_level_per_eV_per_atom_of_its_element": {"U 6d": 0.16, "U 5f": 1.0, "Sn 5s": 0.002, "Sn 5p": 0.002, "S 3p": 0.044}}, "structure": {"cell": {"a": 8.244, "c": 23.975}, "sites": [["Cs", "9d", 0.5, 0, 0.5], ["U", "9e", 0.5, 0, 0], ["Sn", "3a", 0, 0, 0], ["S", "6c", 0, 0, 0.2727], ["S", "18h", 0.1586, 0.8414, 0.6066]], "relaxed_in": "r²SCAN+rVV10", "starting_structure": "a calculated one from the Alexandria database"}, "ground_state": {"method": "r²SCAN+rVV10", "program": "our DFT code", "energy_above_hull_meV_per_atom": 24, "magnetic_order": "ferromagnetic", "kind_of_order_is_decided_in_this_method": false}, "notes_on_the_results": {"notes": ["Part of U 6d lies far down, among the s bands, which pull its lower mark down to −13.2 eV, and can pull its centre too, which comes out at −5.26 eV, so neither is given as a value.", "Part of Sn 5p lies far down, among the s bands, which pull its lower mark down to −12.9 eV, and can pull its centre too, which comes out at −4.99 eV, so neither is given as a value.", "Energies are from the Fermi level, and states are counted down to −12 eV, or −17 for Cs 5p, U 6d, Sn 5s, Sn 5p and S 3p. A shell may have gaps between its marks, so its centre is a mean and needn't be a level. Weight in a distant band can pull a mark far out, and the centre too.", "Within 1.5 eV of the Fermi level the density of states, per eV and atom and averaged over about 0.1 eV, is highest (2.58) at the upper end of that range. Within 1.5 eV of the Fermi level it is lowest (0.060) at the lower end of that range.", "The remaining notes are on the crystal's structure and ground state.", "The magnetic order is undecided, since the lowest states are too close to rank with confidence."]}, "run_times": {"this_property": ["Our DFT code, r²SCAN+rVV10 single point with density of states (15 atoms, 5×5×5 k-mesh, 10×10×10 k-mesh for the density of states, spin-polarised): 2.4 min on 16 vCPUs (Intel Xeon)."]}}